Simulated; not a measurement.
{"step": "Al(C2H5)2F* → Al(C2H5)2* + F*", "face": "RuAl(110)", "about": "Part of a network of reactions for the thermal atomic layer deposition of RuAl on itself. The slab was cut from the crystal at rev-vdW-DF2's lattice (a = 2.993 Å), and is 6.3 Å thick, with its lowest 50% of atoms held and Al and Ru outermost. In rev-vdW-DF2 its surface energy is 42% above that of the lowest face that was tried, (100), at chemical potentials midway between those of the film's equilibria with its two neighbouring solids. In rev-vdW-DF2's tests of this slab with Cl, CO and an adatom, a finer k-mesh than the energies' moved an energy of adsorption by up to 0.007 eV (0.4%), a wider cell (where the site was the same) by 0.01 eV (0.6%), and more held layers by 0.05 eV (2.7%), where the percentages are of those energies' mean size. The clean slab has no moment in rev-vdW-DF2, but r²SCAN+rVV10 has a magnetic state that is 1 meV an atom lower, which isn't used.", "method": "Plane-wave PAW DFT in our DFT code. rev-vdW-DF2 made the structures and vibrations, from starts that learned potentials proposed, and r²SCAN+rVV10, optB88-vdW and RPBE are single points on those structures. optB88-vdW is close kin to rev-vdW-DF2, so their agreement shows little, and RPBE has no dispersion, so it binds large fragments too weakly. A star marks what is adsorbed. Each fragment is alone in its cell on a clean face, where a film that grows is crowded and rough. Energies are electronic, with no zero-point energy unless they say so. The slab is Al32Ru32, with its lowest 32 atoms held, in a cell of 1.01 nm² by 25 Å, with a dipole correction. Its k-mesh is 2×2 shifted for structures and 3×3 for energies, which are extrapolated from a Gaussian smearing of 0.2 eV. Each energy had a search for lower electronic states. rev-vdW-DF2's also tested for a magnet, and the other methods have spin only where it found one. Wavenumbers are with the slab held still, so by the reduced mass the stretch of a bond to one of its atoms is too low, by up to about half where that atom is much the lighter. Reactants and products are each at their lowest found, and apart, from runs that aren't among those timed here. Free molecules and solids were relaxed in rev-vdW-DF2 too, in cells and meshes of their own, and each method has one cutoff for them and the slab. Atoms count as bonded within 1.22 times the sum of their covalent radii plus 0.1 Å, and hollows of different stacking aren't told apart.", "search": "The learned potential PET-MAD began 18 scans and 40 guesses with the bonds half made, and refined the lowest, which it also tried at 24 other places. Another learned potential climbed from 32 copies of the lowest tops. DFT tried 4 of the lowest paths, and a lower one may exist. Moves between sites and conformers are taken to be faster than the step. One calculator jumped between all these structures, which is the likely cause of any warning on its trajectory's energy.", "known_errors": ["Against 15 barriers of small molecules on Ru, Rh, Ir and NiAl, derived from measurements (three are those of functionals that match molecular beams, one of them RPBE), the mean absolute error was 0.41 eV (46% of the mean size) in rev-vdW-DF2, 0.50 (55%) in r²SCAN+rVV10, 0.35 (39%) in optB88-vdW and 0.16 (18%) in RPBE. On average rev-vdW-DF2 put the 7 from the gas 0.56 eV (77%) too low, the 5 splittings on the surface 0.29 eV (31%) too low and the 3 recombinations 0.28 eV (22%) too high. In rev-vdW-DF2, 29 differences between them of over 0.2 eV (0.87 on average) were 58% off, and 86% had the right sign. So rev-vdW-DF2 missed our pass mark (0.2 eV and 25%, with differences under 50% off and 85% right in sign). RPBE met it. Trends between faces are barely tested. No measured case had a halogen, a precursor or a large ligand, or was on Mo or a silicide.", "In all 26 whole reactions that were checked against tabulated enthalpies (of metal halides, carbonyls and RuO₄), all four methods put the way from the gaseous precursor to the film too far uphill, by a mean 1.6 to 1.9 eV a molecule (47% to 57% of the mean size). Their spread doesn't show this error, and how it's shared among the steps is unknown.", "A random 162 steps were searched again on PET-MAD alone, about three times as hard and from another seed. In rev-vdW-DF2 its top was over 0.1 eV lower (about 14% of a typical barrier) in 24, and that much higher in 11. Only 10 of the lower ones were converged saddles that lead to the products, and those were at most 0.5 eV lower.", "As a test of the program alone, VASP made r²SCAN+rVV10 single points on the same structures for 1099 steps of smaller fragments without spin. Its barriers differed from our DFT code's by a mean 0.004 eV (0.6% of their mean size), and by at most 0.03."], "outcome": "The top is a saddle that was converged on DFT's forces, with a negative curvature along its mode. DFT relaxations from its two sides gave the structures before and after it. Those could stop at 0.05 eV/Å, so either may be a shelf and no true minimum.", "top_above_the_reactants_eV": {"rev-vdW-DF2": 0.49, "r²SCAN+rVV10": 0.44, "optB88-vdW": 0.5, "RPBE": 0.44, "range": "0.06 eV, 13% of their mean size (0.06 eV without RPBE)"}, "top_above_the_free_molecule_eV": {"rev-vdW-DF2": -1.56, "r²SCAN+rVV10": -1.92, "optB88-vdW": -1.51, "RPBE": -0.21, "range": "1.71 eV, 132% of their mean size (0.41 eV without RPBE)", "signs": "agree"}, "reaction_energy_eV": {"rev-vdW-DF2": 0.58, "r²SCAN+rVV10": 0.63, "optB88-vdW": 0.57, "RPBE": 0.47, "range": "0.16 eV, 28% of their mean size (0.06 eV without RPBE)", "signs": "agree"}, "rates": {"about": "By transition-state theory, at kT/h over the highest in free energy of the top and the two sides, with no tunnelling, diffusion or count of equivalent paths. Where two fragments meet, a constant is per site, and is to be multiplied by both coverages. The adsorbate's atoms vibrate harmonically on a rigid slab, with imaginary modes and those under 50 cm⁻¹ raised to that, which understates the entropy of what is loosely bound.", "°C": [200, 300, 400], "forward": {"rev-vdW-DF2_zero_point_change_to_the_top_eV": -0.02, "rev-vdW-DF2_prefactor_over_the_top_at_300_°C_per_s": "1.0e+13", "log10_rate_constant_per_s": {"rev-vdW-DF2": [7.7, 8.9, 9.5], "r²SCAN+rVV10": [7.2, 8.5, 9.4], "optB88-vdW": [7.8, 8.8, 9.4], "RPBE": [8.5, 9.3, 9.9], "range": [1.3, 0.8, 0.5], "range_without_RPBE": [0.6, 0.4, 0.1]}}, "backward": {"rev-vdW-DF2_zero_point_change_to_the_top_eV": 0.0, "rev-vdW-DF2_prefactor_over_the_top_at_300_°C_per_s": "1.4e+12", "log10_rate_constant_per_s": {"rev-vdW-DF2": [13.0, 13.0, 12.9], "r²SCAN+rVV10": [13.0, 13.1, 13.1], "optB88-vdW": [13.0, 12.9, 12.7], "RPBE": [12.6, 12.5, 12.4], "range": [0.4, 0.6, 0.7], "range_without_RPBE": [0.0, 0.2, 0.4]}}, "from_the_gas": {"about": "Of an ideal gas that is trapped at every collision, and then either leaves or takes this step, on 15 sites a nm².", "collisions_per_site_and_s_at_10_Pa": [7900.0, 7200.0, 6600.0], "log10_chance_per_collision": {"rev-vdW-DF2": [0.0, 0.0, 0.0], "r²SCAN+rVV10": [0.0, 0.0, 0.0], "optB88-vdW": [0.0, 0.0, 0.0], "RPBE": [-4.1, -4.3, -4.5], "range": [4.1, 4.3, 4.5], "range_without_RPBE": [0.0, 0.0, 0.0]}}}, "in_rev-vdW-DF2": {"apart": {"Al(C2H5)2F*": "Al to 2 Al and 2 Ru; C to 1 Ru; H to 1 Ru; F to 1 Al", "Al(C2H5)2*": "Al to 2 Al and 2 Ru; C to 1 Ru", "F*": "F to 2 Al"}, "along_the_path": {"before": {"eV_against_the_top_on_the_structures_mesh": -0.48, "parting_Al1–F16_Å": 1.82, "bonded": "Al to 2 Al and 2 Ru; C to 1 Ru; H to 1 Ru; F to 1 Al"}, "top": {"eV_against_the_top_on_the_structures_mesh": 0.0, "parting_Al1–F16_Å": 2.88, "bonded": "Al to 2 Al and 2 Ru; C to 1 Ru; F to 1 Al"}, "after": {"eV_against_the_top_on_the_structures_mesh": 0.0, "parting_Al1–F16_Å": 3.12, "bonded": "Al to 2 Al and 2 Ru; C to 1 Ru; H to 1 Ru; F to 1 Al"}}, "at_the_top": {"bonds_to_the_slab_Å": {"Al1–Ru(s)": [2.45, 2.48], "Al1–Al(s)": [2.81, 2.84], "C9–Ru(s)": [2.28], "F16–Al(s)": [1.78]}, "own_bonds_Å": {"Al1–C2": 1.98, "C2–C5": 1.54, "Al1–C9": 2.42, "C9–C12": 1.53}, "bader_charge_e": -0.07, "bader_charges_e": {"Al1": 1.88, "C2": -0.65, "C5": 0.03, "C9": -0.32, "C12": 0.03, "F16": -0.87}, "work_function_eV": {"clean": 4.91, "with_it": 4.47}, "d_band_centre_of_the_bonded_atoms_when_clean_eV": -0.83, "largest_move_of_a_slab_atom_Å": 0.21, "wavenumbers_cm-1": "56i 40 53 72 85 101 114 132 169 198 211 234 246 301 345 393 441 595 602 626 889 898 929 953 968 982 1154 1177 1205 1250 1311 1363 1377 1399 1410 1438 1441 1454 2545 2773 2894 2902 2918 2930 2965 2974 2985 3010", "structure_Å": "Al1 0.00 0.00 1.94; C2 -0.07 0.76 3.76; H3 0.54 0.15 4.45; H4 0.40 1.75 3.72; C5 -1.52 0.87 4.27; H6 -2.14 1.51 3.60; H7 -1.57 1.32 5.27; H8 -2.02 -0.11 4.33; C9 -0.75 -2.27 2.27; H10 0.07 -3.02 2.30; H11 -0.46 -1.64 3.15; C12 -2.05 -2.95 2.69; H13 -2.89 -2.24 2.78; H14 -2.38 -3.78 2.00; H15 -1.95 -3.48 3.66; F16 2.28 -1.75 1.67; Al(s) -1.68 1.06 -0.04; Al(s) 1.68 -1.30 0.06; Ru(s) 0.94 1.19 -0.03; Ru(s) -0.90 -1.43 0.16"}}, "notes": ["No barrier was sought between the gas and its adsorbed state.", "In rev-vdW-DF2, r²SCAN+rVV10, optB88-vdW, RPBE the top lies below the reactants or the products, so the barrier is only the rise to the higher of those."], "run_times": ["a search for a fragment's poses with the learned potential PET-MAD (80 atoms): 489 s on 16 vCPUs (Intel Xeon).", "a search for a step's saddles with the learned potential PET-MAD (80 atoms): 401 s on 16 vCPUs (AMD EPYC).", "rev-vdW-DF2 search for a saddle and its ends in our DFT code, with the learned potential PET-MAD choosing the steps (80 atoms): 1,448 s on 16 vCPUs (Intel Xeon).", "rev-vdW-DF2 relaxation of a slab in our DFT code (64 atoms): 22 s on 16 vCPUs (AMD EPYC).", "rev-vdW-DF2 single point on a slab in our DFT code, with a search for lower electronic states, 3 runs (64 to 80 atoms): 15 to 615 s each on 16 vCPUs (AMD EPYC, Intel Xeon).", "r²SCAN+rVV10 single point on a slab in our DFT code, with a search for lower electronic states, 2 runs (64 to 80 atoms): 111 to 202 s each on 16 vCPUs (AMD EPYC, Intel Xeon).", "optB88-vdW single point on a slab in our DFT code, with a search for lower electronic states, 2 runs (64 to 80 atoms): 29 to 77 s each on 16 vCPUs (AMD EPYC, Intel Xeon).", "RPBE single point on a slab in our DFT code, with a search for lower electronic states, 2 runs (64 to 80 atoms): 24 to 82 s each on 16 vCPUs (AMD EPYC, Intel Xeon).", "searches for saddles and their ends with a learned potential, and not DFT (80 atoms): 28 s on one shared H100.", "rev-vdW-DF2 force constants of an adsorbate by finite differences in our DFT code, 3 runs (80 atoms): 352 to 478 s each on 16 vCPUs (AMD EPYC)."]}